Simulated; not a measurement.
{"formula": "NiMoO(PO4)2", "space_group": "Pnma", "property": "refractive index and optical absorption", "method": {"name": "r²SCAN+U by independent particles, moved to HSE06's gap, without excitons, local fields, phonons or spin–orbit coupling", "program": "dft", "known_error": "We have no test on magnets, and in our tests on 54 other crystals with direct gaps over 1.2 eV, it missed the refractive index measured below the gap by 3% on average."}, "notes": ["In a magnet one shift for all transitions is crude, and those within an ion's own shell, which colour many such crystals, are missing.", "The onsets share the error of HSE06's gap. In our tests on 44 magnetic insulators of 3d metals, HSE06 missed the measured gap, mostly an edge of absorption, by 0.7 eV on average, and was usually too wide.", "Coordinates of k are in the reciprocal axes of the conventional cell.", "The remaining notes are on the crystal's structure and ground state.", "In our tests on oxides of divalent Mn or Ni, the gap in r²SCAN with a U was mostly too narrow, by up to 1.8 eV.", "r²SCAN+U can choose the wrong magnetic order, or give one to a crystal that really has none."], "caution": "The crystal's structure or ground state is in some doubt; see the notes after the results.", "values": {"refractive_index_at_long_wavelengths": 1.98, "electronic_permittivity": 3.93, "refractive_index_at_589_nm": 2.14, "refractive_index_at_589_nm_by_polarisation": {"along a": 2.38, "along b": 2.0, "along c": 2.03}, "birefringence_at_long_wavelengths": 0.196, "birefringence_at_589_nm": 0.378, "abbe_number": null, "onset_of_direct_absorption_at_1_per_μm_eV": 2.42, "onset_above_band_gap_eV": 0.13, "onset_of_direct_absorption_at_10_per_μm_eV": 2.8, "direct_absorption_at_589_nm_per_μm": 0, "efficiency_of_an_ideal_solar_cell_0.5_μm_thick_by_direct_absorption_percent": 12.6}, "structure": {"cell": {"a": 13.839, "b": 6.343, "c": 7.721}, "sites": [["Ni", "4a", 0, 0, 0], ["Mo", "4c", 0.1291, 0.25, 0.3582], ["P", "4c", 0.3232, 0.25, 0.3691], ["P", "4c", 0.439, 0.25, 0.8444], ["O", "4c", 0.0255, 0.25, 0.5321], ["O", "4c", 0.0644, 0.25, 0.1632], ["O", "4c", 0.2411, 0.25, 0.5145], ["O", "4c", 0.2452, 0.25, 0.2157], ["O", "4c", 0.4692, 0.25, 0.6562], ["O", "8d", 0.1234, 0.555, 0.3824], ["O", "8d", 0.1201, 0.5486, 0.8684]], "relaxed_in": "r²SCAN+U (U = 2.4 eV on Ni and 2.7 eV on Mo)", "starting_structure": "a calculated one from the Materials Project"}, "ground_state": {"method": "r²SCAN+U", "program": "dft", "energy_above_hull_meV_per_atom": 66, "magnetic_order": "ferromagnetic", "kind_of_order_is_decided_in_this_method": false}, "notes_on_the_results": {"notes": ["Every transition is moved up by 0.88 eV, which makes the least direct gap 2.42 eV, as in HSE06. The band gap in HSE06 is 2.29 eV, and without phonons nothing is absorbed between the two.", "The transition across r²SCAN+U's least direct gap, at a point near k = (0.25, 0.1, 0.04), is weak: its Kane energy 2|p|²/m is 0.11 eV, as a mean over polarisations (0.33 along a, 0.00 along b and 0.00 along c). The first transition at that point whose mean Kane energy is 1 eV or more lies 2.36 eV higher.", "Some polarisation reaches 1 per μm at 2.42 eV, and at 2.78 eV all of them do, a spread of 0.36 eV. By axis, it is first reached at 2.42 eV along a, 2.76 eV along b and 2.78 eV along c.", "Up to 9 eV, the mean ε₂, smoothed by 0.1 eV, has 5 peaks, of which the lowest in energy and the most prominent are 0.83 at 2.5 eV, 1.9 at 3.4 eV, 3.5 at 4.9 eV and 2.4 at 8.7 eV.", "The mean index doesn't rise from 656 nm to 486, where it is 2.09 and 2.08, so it has no Abbe number.", "The mean indices, the absorption, its onsets and the efficiency are from n and k averaged over the three principal polarisations, whose permittivities are the eigenvalues of the complex tensor. The electronic permittivity is the mean of those eigenvalues in the static limit, and so needn't be the mean index squared.", "Sunlight (AM1.5G) offers 9.1 mA/cm² above the band gap of 2.29 eV, of which a film 500 nm thick on a mirror, with no reflection at its front, absorbs 6.9 by direct transitions. With only the radiative loss of a perfect absorber with that gap, a film's efficiency would be 12.6%.", "The remaining notes are on the crystal's structure and ground state.", "The magnetic order is undecided, since the lowest states are too close to rank with confidence."]}, "run_times": {"this_property": ["HSE06 single point with band energies (52 atoms, 18 k-points, bands at 7 k-points, spin-polarised): 3.2 min on 32 vCPUs (AMD EPYC).", "r²SCAN+U single point with independent-particle optics (52 atoms, 72 k-points, 36-point k-mesh for the optics, 384 bands, k·p interpolation between the k-points, spin-polarised): 2.9 min on 16 vCPUs (AMD EPYC).", "r²SCAN+U single point with independent-particle optics (52 atoms, 72 k-points, 1 k-point for the optics, 112 empty bands, spin-polarised): 4.0 min on 16 vCPUs (Intel Xeon).", "Together these used 3.6 vCPU-hours."]}}